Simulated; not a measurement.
{"material": "amorphous SiO₂/largely crystalline HfO₂ with an oxide layer of 75% Ge and 25% Pr", "family": "dipole layers between amorphous silica and largely crystalline hafnia", "design": {"dopant": "Ge", "codopant": "Pr", "share": 25}, "added_cations_1e14_per_cm2": {"Ge": 5.44, "Pr": 1.81}, "method": "Learned potentials made this structure. NEP89 quenched the two films, and PET-MAD relaxed them, and then, with every mass set to 25 u, melted the middle of the stack at 5000 K, held it at 3200 K for 4.5 ps, cooled it to 1400 K in 9 ps and then to 100 K, and relaxed it. r²SCAN in our DFT code at 500 eV (PAW, Γ point, dipole correction) then relaxed it for up to 12 steps, towards 0.12 eV/Å. Atoms tagged 0 stayed where the potentials put them, and those tagged 2 moved as one body. The undoped stacks' and crystalline oxides' values were calculated beforehand in our DFT code, with the same PAW files. A threshold shift is the vacuum step of a blank, which is the same stack with a layer of HfO₂, less this stack's. The learned potential is poor for open 4f shells, so it melted La in place of Pr, and only the DFT relaxation tells the two apart. There Pr is trivalent, with its 4f electrons held in the core, so their levels are left out of the gap.", "check_against_measurements": "This method missed its check: for six elements, differences between mean shifts were 0.32 V off, where 0.25 was allowed and predicting no change gives 0.44. That supports a large change's direction, and not its size. The other quantities are unchecked. No measured shift was compared for Ge. No measured shift was compared for Pr.", "limits": "There is no silicon channel, gate metal or fixed charge, and the layer was put at the interface by hand. The potentials have no explicit long-range electrostatics. PET-MAD's energies favour large dipoles more than r²SCAN's do, so it probably exaggerates differences between layers. The slab's free faces can set its gap. The melt's height is fixed by an assumed volume for each oxide, which the added thickness mostly repeats.", "note": "This is one small glass. Its step scatters from glass to glass by 0.6 to 1.2 V, depending on the layer, so only the mean of many is a prediction. A state's shares are as our DFT code divides it among the atoms, and another division would give other shares.", "caution": "Some of these results are doubtful; see the notes after them.", "zero_of_the_shifts": "The blank only adds HfO₂ to HfO₂, which should shift nothing, yet its vacuum step lies 0.26 ± 0.05 V from that of the stack with no layer, for an unknown cause. So the zero of these shifts is unsure by about that much, and those from the blank were mostly more negative than the measured ones. This layer's mean shift is negative from the blank and positive from the stack with no layer, so the calculation doesn't show which way it moves a threshold.", "threshold_shift_of_all_cells_V": {"mean": -0.194, "standard_error": 0.071, "cells": 126, "mean_from_the_stack_with_no_layer": 0.079}, "r2SCAN": {"vacuum_step_hafnia_less_silica_eV": -1.081, "slab_gap_eV": 3.79, "highest_filled_state_shares": {"O": 0.95, "Si": 0.0, "Hf": 0.05, "Pr": 0.0, "Ge": 0.0}, "lowest_empty_state_shares": {"O": 0.6, "Si": 0.02, "Hf": 0.15, "Pr": 0.06, "Ge": 0.18}, "threshold_shift_V": -0.333, "largest_force_left_eV_per_angstrom": 0.104, "dopants": {"Ge": {"effective_coordination_number": 3.94, "oxygen_bond_angstrom": 1.756, "share_of_its_oxygens_on_Si": 0.15, "share_of_its_oxygens_on_Hf": 0.6}, "Pr": {"effective_coordination_number": 5.24, "oxygen_bond_angstrom": 2.463, "share_of_its_oxygens_on_Si": 0.45, "share_of_its_oxygens_on_Hf": 0.55}}, "Si_O_Si_bridges": 43, "oxygens_on_one_Si": 11, "O_O_bonds": 0}, "structure_from_the_learned_potentials": {"cell_angstrom": [10.5, 10.5, 29.0], "elements": "O O O O O Si Si O Si Si Si O Si Si O O O Si O Si Si O O Si Si Si O O O O O Si O O O O O O O O Si O O O Si O O O O O O O O Si O O O Si Si O Si Si Si O Si O Si O O O O O Hf O O O Hf O Hf O O O O O O O Hf O O O Hf Hf O O O O Hf O O O O O O Hf Hf O Hf O Hf O O Hf O O Hf Hf O O Hf O Hf O Hf O Hf O Hf O O Hf O Hf O O Hf O O O O O O O Hf Hf Pr O O Ge O O O O O Pr O Ge O O Ge Ge O O Ge O O Ge O", "tags": "10101100000011110010110100110001001100111010000101011100101101001011011021122222121211221221222121211111111222211122211221121112221212122121121111111111111111111111111", "positions_angstrom": [[10.252, 7.31, 10.714], [6.463, 9.793, 5.142], [6.083, 5.272, 12.637], [7.145, 3.904, 5.522], [5.028, 8.011, 14.217], [9.375, 0.737, 8.926], [5.062, 9.721, 5.98], [4.737, 3.018, 6.066], [2.286, 0.317, 6.059], [1.471, 7.931, 7.328], [6.609, 5.971, 8.415], [3.157, 4.156, 7.796], [2.819, 5.598, 11.592], [10.066, 5.787, 11.287], [1.321, 8.192, 8.906], [4.314, 6.012, 10.935], [5.326, 6.929, 8.04], [5.747, 4.28, 6.257], [2.677, 6.842, 12.691], [3.699, 2.698, 7.255], [0.436, 8.672, 10.158], [2.21, 5.571, 10.026], [3.79, 0.089, 5.423], [5.841, 6.182, 11.291], [8.681, 3.822, 6.09], [6.807, 9.943, 8.409], [9.93, 9.9, 9.691], [4.024, 9.058, 11.402], [4.597, 8.189, 5.87], [6.177, 4.528, 7.808], [0.676, 4.201, 8.434], [3.815, 1.892, 9.926], [8.748, 3.639, 7.71], [8.982, 10.395, 5.202], [8.879, 5.953, 12.364], [6.774, 5.845, 10.009], [1.889, 9.407, 6.771], [8.011, 6.479, 7.694], [9.817, 2.158, 9.636], [7.734, 0.688, 8.927], [2.16, 4.296, 9.064], [4.516, 2.015, 8.474], [5.063, 2.032, 10.946], [9.978, 0.842, 7.419], [9.97, 1.032, 5.803], [5.452, 10.163, 7.519], [8.366, 7.775, 5.38], [2.609, 3.027, 10.053], [2.732, 6.909, 7.076], [1.376, 9.295, 11.318], [0.962, 0.732, 5.195], [7.413, 2.09, 12.206], [2.978, 0.557, 10.235], [2.764, 10.096, 11.554], [9.45, 2.54, 5.443], [2.49, 1.681, 6.933], [6.238, 7.68, 11.765], [7.912, 9.303, 5.721], [5.632, 9.066, 11.226], [6.238, 9.212, 9.727], [9.066, 6.73, 6.434], [6.106, 7.785, 15.475], [4.341, 6.862, 6.731], [4.889, 5.607, 5.826], [5.955, 1.415, 12.149], [9.337, 5.275, 5.752], [9.745, 3.681, 8.999], [6.137, 10.314, 12.122], [0.046, 7.358, 6.764], [0.905, 5.09, 11.992], [9.443, 4.737, 10.182], [7.828, 9.237, 7.354], [9.518, 9.401, 22.318], [0.832, 3.946, 19.361], [9.802, 2.565, 13.369], [0.13, 0.651, 22.039], [6.849, 7.65, 23.409], [5.698, 2.4, 23.849], [4.258, 2.399, 22.329], [2.89, 9.392, 23.791], [9.255, 9.467, 20.194], [0.445, 5.901, 23.854], [3.745, 2.823, 15.287], [5.698, 5.904, 23.849], [5.983, 1.053, 16.72], [9.142, 2.178, 19.945], [6.85, 4.151, 23.414], [2.888, 5.895, 23.802], [4.034, 9.528, 20.147], [0.131, 4.149, 22.042], [9.515, 2.401, 22.321], [2.893, 7.728, 19.669], [2.852, 0.649, 21.844], [5.378, 4.149, 22.033], [2.889, 2.391, 23.807], [1.522, 2.484, 17.087], [9.516, 5.901, 22.317], [3.457, 2.388, 20.035], [0.446, 2.398, 23.858], [8.623, 0.213, 17.801], [3.465, 4.508, 17.708], [6.089, 1.031, 19.28], [2.731, 8.193, 15.229], [4.846, 3.906, 13.817], [0.193, 5.978, 18.836], [4.391, 7.826, 18.273], [10.369, 9.618, 18.408], [5.379, 7.647, 22.023], [4.261, 5.897, 22.328], [2.855, 7.637, 21.843], [8.137, 2.404, 23.786], [8.057, 7.541, 19.724], [9.557, 7.67, 18.299], [4.158, 5.786, 20.035], [1.598, 7.646, 23.428], [1.596, 4.146, 23.434], [8.106, 4.151, 21.83], [1.702, 6.126, 20.096], [5.136, 6.032, 18.123], [8.105, 0.655, 21.829], [6.846, 0.651, 23.412], [10.311, 4.744, 17.28], [2.664, 0.555, 19.562], [8.137, 9.401, 23.779], [2.748, 4.245, 19.778], [0.747, 0.928, 18.895], [7.872, 0.587, 19.803], [2.853, 4.138, 21.85], [0.447, 9.398, 23.856], [4.262, 9.397, 22.32], [1.741, 7.065, 17.759], [1.598, 0.647, 23.43], [3.54, 0.206, 17.779], [0.134, 7.651, 22.034], [7.762, 5.714, 13.883], [5.698, 9.401, 23.842], [8.138, 5.904, 23.781], [1.531, 9.166, 19.53], [8.108, 7.648, 21.827], [6.853, 9.098, 19.371], [9.34, 5.971, 20.242], [5.376, 0.651, 22.027], [10.265, 2.638, 18.262], [5.37, 9.93, 18.275], [1.352, 2.803, 12.802], [5.152, 1.835, 13.502], [6.819, 6.196, 19.008], [2.614, 3.597, 16.389], [7.962, 1.057, 14.864], [5.83, 6.422, 16.314], [7.514, 7.472, 14.743], [6.929, 3.725, 14.333], [9.147, 4.696, 14.813], [4.236, 0.345, 15.213], [0.282, 6.852, 15.324], [7.708, 1.293, 16.598], [1.534, 4.305, 15.085], [5.861, 9.112, 16.364], [3.561, 7.036, 14.173], [1.336, 7.895, 16.248], [3.327, 4.206, 12.439], [2.697, 0.49, 12.903], [8.129, 2.442, 13.793], [4.01, 5.459, 14.769], [0.663, 9.434, 16.586], [0.066, 5.146, 15.605], [8.622, 2.691, 17.057]]}, "structure_after_r2SCAN": {"cell_angstrom": [10.5, 10.5, 29.0], "elements": "O O O O O Si Si O Si Si Si O Si Si O O O Si O Si Si O O Si Si Si O O O O O Si O O O O O O O O Si O O O Si O O O O O O O O Si O O O Si Si O Si Si Si O Si O Si O O O O O Hf O O O Hf O Hf O O O O O O O Hf O O O Hf Hf O O O O Hf O O O O O O Hf Hf O Hf O Hf O O Hf O O Hf Hf O O Hf O Hf O Hf O Hf O Hf O O Hf O Hf O O Hf O O O O O O O Hf Hf Pr O O Ge O O O O O Pr O Ge O O Ge Ge O O Ge O O Ge O", "tags": "10101100000011110010110100110001001100111010000101011100101101001011011021122222121211221221222121211111111222211122211221121112221212122121121111111111111111111111111", "positions_angstrom": [[10.245, 7.344, 10.681], [6.463, 9.793, 5.142], [6.034, 5.373, 12.605], [7.145, 3.904, 5.522], [4.983, 8.108, 14.108], [9.377, 0.752, 8.926], [5.062, 9.721, 5.98], [4.737, 3.018, 6.066], [2.286, 0.317, 6.059], [1.471, 7.931, 7.328], [6.609, 5.971, 8.415], [3.157, 4.156, 7.796], [2.776, 5.695, 11.566], [10.053, 5.826, 11.258], [1.336, 8.21, 8.901], [4.262, 6.243, 10.964], [5.326, 6.929, 8.04], [5.747, 4.28, 6.257], [2.573, 6.91, 12.699], [3.699, 2.698, 7.255], [0.455, 8.7, 10.149], [2.252, 5.593, 9.975], [3.79, 0.089, 5.423], [5.804, 6.301, 11.275], [8.681, 3.822, 6.09], [6.807, 9.943, 8.409], [9.949, 9.927, 9.694], [4.076, 9.214, 11.53], [4.597, 8.189, 5.87], [6.177, 4.528, 7.808], [0.676, 4.201, 8.434], [3.796, 1.895, 9.915], [8.748, 3.639, 7.71], [8.982, 10.395, 5.202], [8.875, 6.016, 12.341], [6.729, 5.879, 10.013], [1.889, 9.407, 6.771], [8.011, 6.479, 7.694], [9.804, 2.175, 9.627], [7.738, 0.69, 8.916], [2.159, 4.292, 9.062], [4.516, 2.015, 8.474], [5.021, 2.031, 10.956], [9.978, 0.842, 7.419], [9.97, 1.032, 5.803], [5.452, 10.163, 7.519], [8.366, 7.775, 5.38], [2.596, 3.028, 10.056], [2.732, 6.909, 7.076], [1.41, 9.299, 11.312], [0.962, 0.732, 5.195], [7.381, 2.282, 12.175], [2.97, 0.541, 10.158], [2.75, 10.178, 11.535], [9.45, 2.54, 5.443], [2.49, 1.681, 6.933], [6.296, 7.769, 11.76], [7.912, 9.303, 5.721], [5.678, 9.172, 11.271], [6.21, 9.264, 9.74], [9.066, 6.73, 6.434], [6.058, 7.963, 15.374], [4.341, 6.862, 6.731], [4.889, 5.607, 5.826], [5.975, 1.507, 12.154], [9.337, 5.275, 5.752], [9.741, 3.693, 8.998], [6.26, 10.418, 12.127], [0.046, 7.358, 6.764], [0.918, 5.15, 11.925], [9.424, 4.775, 10.156], [7.828, 9.237, 7.354], [9.352, 9.617, 22.228], [0.726, 4.15, 19.304], [9.788, 2.817, 13.32], [-0.035, 0.867, 21.949], [6.684, 7.866, 23.319], [5.532, 2.617, 23.758], [4.093, 2.615, 22.239], [2.724, 9.608, 23.701], [9.148, 9.684, 20.101], [0.28, 6.117, 23.764], [3.551, 2.908, 15.142], [5.533, 6.12, 23.758], [5.924, 1.231, 16.601], [9.037, 2.395, 19.888], [6.685, 4.367, 23.324], [2.723, 6.111, 23.712], [3.928, 9.74, 20.045], [-0.034, 4.365, 21.952], [9.35, 2.617, 22.231], [2.804, 7.925, 19.571], [2.687, 0.865, 21.754], [5.213, 4.365, 21.943], [2.724, 2.607, 23.717], [1.409, 2.67, 17.018], [9.351, 6.117, 22.227], [3.342, 2.591, 19.954], [0.281, 2.614, 23.768], [8.565, 0.443, 17.712], [3.381, 4.67, 17.604], [5.987, 1.248, 19.164], [2.734, 8.329, 15.201], [4.83, 4.01, 13.784], [0.094, 6.194, 18.777], [4.317, 8.017, 18.184], [10.285, 9.823, 18.324], [5.214, 7.863, 21.933], [4.096, 6.113, 22.238], [2.69, 7.853, 21.753], [7.972, 2.62, 23.696], [7.96, 7.759, 19.631], [9.47, 7.884, 18.22], [4.038, 5.995, 19.928], [1.433, 7.862, 23.338], [1.431, 4.362, 23.344], [7.94, 4.367, 21.74], [1.593, 6.332, 20.03], [5.051, 6.221, 18.026], [7.94, 0.871, 21.739], [6.681, 0.867, 23.322], [10.268, 4.954, 17.216], [2.565, 0.763, 19.456], [7.972, 9.617, 23.689], [2.64, 4.449, 19.689], [0.644, 1.137, 18.832], [7.764, 0.809, 19.715], [2.688, 4.354, 21.76], [0.282, 9.614, 23.766], [4.097, 9.613, 22.23], [1.67, 7.264, 17.697], [1.433, 0.863, 23.34], [3.456, 0.417, 17.665], [-0.032, 7.867, 21.944], [7.697, 5.9, 13.83], [5.533, 9.617, 23.752], [7.972, 6.121, 23.691], [1.442, 9.372, 19.43], [7.943, 7.865, 21.737], [6.765, 9.328, 19.27], [9.207, 6.182, 20.152], [5.211, 0.867, 21.937], [10.162, 2.847, 18.214], [5.286, 10.126, 18.182], [1.427, 2.932, 12.926], [5.156, 1.919, 13.504], [6.706, 6.432, 18.934], [2.523, 3.756, 16.309], [8.02, 1.268, 14.824], [5.798, 6.614, 16.234], [7.482, 7.686, 14.664], [6.892, 3.885, 14.311], [9.039, 4.917, 14.834], [4.164, 0.462, 15.173], [0.255, 7.051, 15.247], [7.643, 1.525, 16.523], [1.456, 4.495, 15.012], [5.747, 9.297, 16.239], [3.518, 7.133, 14.134], [1.296, 8.094, 16.18], [3.355, 4.317, 12.381], [2.617, 0.656, 12.829], [8.134, 2.651, 13.742], [3.981, 5.554, 14.742], [0.622, 9.633, 16.51], [0.001, 5.355, 15.543], [8.476, 2.95, 17.052]]}, "notes_on_the_results": {"known_limit": "Where our DFT code holds a lanthanide's 4f shell in the core, it uses pslibrary's PAW files with an added f projector. That projector was set by agreement with VASP, so a repeat in VASP isn't wholly independent. "}, "run_times": ["melt and quench of 2 cells with the learned potential PET-MAD, 64 runs (167 atoms): 2,354 to 7,652 s each on 4 vCPUs (AMD EPYC, Intel Xeon).", "r²SCAN relaxation in our DFT code, 128 runs (167 atoms): 115 to 1,089 s each on 16 vCPUs (AMD EPYC, Intel Xeon).", "HSE06 single point in our DFT code, 4 runs (167 atoms): 449 to 905 s each on 16 vCPUs (AMD EPYC, Intel Xeon)."]}